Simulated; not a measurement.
{"formula": "Na2BrCl", "space_group": "R-3m", "property": "relaxed structure and formation energy", "method": {"name": "r²SCAN", "program": "dft", "known_error": "On oxides and halides in our tests, it missed measured formation enthalpies by 0.07 eV per atom and volumes by 1% on average. Its competing phases and elements may have used any of our builds. Put on one zero, their energies agreed within 0.13 meV per atom in nine of ten, but about one magnetic run in fifty ended in another state."}, "notes": ["A learned potential took the relaxation's first steps, and DFT finished it. No distortion of lower symmetry was looked for, except any that an order of spins or orbitals brings, so the crystal may be unstable against one.", "The hull is built from a list of measured and predicted phases of these elements, in the same method. Most of those were relaxed by a learned potential and then loosely by DFT, which in a few left the potential's cell as it was.", "The formation energy is relative to bcc Na, solid Br₂ and Cl₂ molecules.", "Our list of phases has no other structure of this formula, so none was compared.", "The relaxed crystal is itself among the listed phases, one from the Materials Project.", "The gap of a halide in r²SCAN is typically 25 to 35% too narrow, by our tests."], "structure": {"cell": {"a": 4.087, "c": 20.021}, "sites": [["Na", "6c", 0, 0, 0.2457], ["Br", "3a", 0, 0, 0], ["Cl", "3b", 0, 0, 0.5]], "relaxed_in": "r²SCAN", "before_relaxation": {"source": "a calculated one from the Materials Project", "space_group": "R-3m", "cell": {"a": 4.072, "c": 19.974}, "sites": [["Na", "6c", 0, 0, 0.2458], ["Br", "3a", 0, 0, 0], ["Cl", "3b", 0, 0, 0.5]]}}, "values": {"formation_energy_eV_per_atom": -1.946, "energy_above_hull_meV_per_atom": 6, "cohesive_energy_eV_per_atom": 3.14, "band_gap_eV": 5.06, "gap_is_direct": true, "least_direct_gap_eV": 5.06, "density_g_per_cm3": 2.78, "volume_Å3_per_atom": 24.13, "magnetic_order": "none", "dimensions_of_bonding": 3, "is_polar": false, "nearest_neighbours_Å": {"Na–Cl": 2.84, "Na–Br": 2.94}, "neighbours": {"Na": "3 Cl at 2.84 Å and 3 Br at 2.94 Å [NaCl₃Br₃ octahedron]", "Br": "6 Na at 2.94 Å", "Cl": "6 Na at 2.84 Å"}, "shortest_distances_of_other_pairs_Å": {"Na–Na": 3.95}, "lowest_mixture_of_other_formulas": [{"formula": "NaBr", "space_group": "Fm-3m", "share_of_atoms": 0.5, "formation_energy_eV_per_atom": -1.807, "structure_is_from": "the Materials Project"}, {"formula": "NaCl", "space_group": "Fm-3m", "share_of_atoms": 0.5, "formation_energy_eV_per_atom": -2.098, "structure_is_from": "the Materials Project"}], "energy_above_that_mixture_meV_per_atom": 6}, "notes_on_the_results": {"notes": ["Through its 3 Br and 3 Cl, Na shares edges with 12 Na, and corners with 6 Na (Na–Cl/Br–Na 180°).", "No moments survive from a start with parallel spins.", "The band gap is direct, at Γ."]}, "run_times": {"relaxation_and_ground_state": ["The learned potential PET-MAD, first guess at the structure, which DFT may not use (4 atoms): 17 s on 4 vCPUs (Intel Xeon).", "r²SCAN single point, 2 runs (4 atoms): 3 s (108 k-points, spin-polarised) and 5 s (500 k-points) on 4 vCPUs (Intel Xeon 6975P-C).", "r²SCAN relaxation (4 atoms, 108 k-points, 4 steps): 4 s on 4 vCPUs (AMD EPYC 9R45).", "r²SCAN single point with band energies, 2 runs (4 atoms, 108 k-points): 4 s (bands at 68 k-points) and 4 s (bands at 3 k-points) on 4 vCPUs (Intel Xeon 6975P-C).", "Together these used 2.5 vCPU-minutes."]}}